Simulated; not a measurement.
{"formula": "La3Pd2Ga9", "space_group": "Immm", "property": "optical response and colour of a metal", "method": {"name": "r²SCAN", "program": "dft", "known_error": "In our tests on 21 metals, its reflectance near 633 nm missed the measured one by 4 percentage points in the median, but by 19 to 28 in copper, TiN and AuAl₂, and in an earlier test by 38 in VN."}, "notes": ["The spectrum is that of independent particles, without local fields or spin–orbit coupling. The free electrons' damping isn't calculated, but taken as 0.1 eV. The transitions between bands are smeared by 0.1 eV, and their lifetimes, which would smooth peaks and dips, are left out.", "A reflectance is a flat surface's at normal incidence, and the colour is that of its mirror reflection in daylight. They and ε are means over polarisations. The film is free-standing and has that mean ε, and the sunlight is AM1.5G. The sphere is far smaller than the wavelength, and a value for a range is a mean over photon energy.", "r²SCAN misplaces the f levels of La, so the transitions from or to them are unreliable.", "The lowest plasmon is taken as the first energy at which ε₁ rises through zero with an ε₂ under 2, or under 5 if that zero is sharp. The strongest peak of energy loss can lie far higher. Over 8 eV ε₁ often grazes zero, so the plasmon can be many eV wide, and another zero could have counted. Its energy hasn't been tested against measurement."], "values": {"unscreened_plasma_energy_of_free_electrons_eV": 2.94, "least_unscreened_plasma_energy_over_polarisations_eV": 2.66, "polarisation_of_plasmon_and_onset": "along a", "lowest_plasmon_eV": 13.62, "interband_onset_eV": null, "reflectance_percent": {"450 nm": 55, "550 nm": 62, "633 nm": 61, "650 nm": 61}, "permittivity_at_633_nm": {"ε1": 0.64, "ε2": 31}, "interband_ε2": {"0.5 eV": 63, "0.75 eV": 50, "1 eV": 35, "1.25 eV": 37, "1.5 eV": 35, "2 eV": 31, "3 eV": 15, "5 eV": 9.0}, "colour_CIELAB": {"L*": 83, "a*": -2, "b*": 5, "C*": 6}, "sunlight_absorbed_by_an_opaque_piece_percent": 40, "daylight_through_a_10_nm_film_percent": 17, "width_of_hyperbolic_range_eV": 0.0, "absorption_of_a_small_sphere_in_water_um2_per_um3": {"400 to 700 nm": 13, "700 to 1350 nm": 3.8}, "mean_interband_ε2_from_800_to_2500_nm": 42}, "structure": {"cell": {"a": 4.386, "b": 9.748, "c": 12.918}, "sites": [["La", "2a", 0, 0, 0], ["La", "4i", 0, 0, 0.3117], ["Pd", "4h", 0, 0.2122, 0.5], ["Ga", "2d", 0.5, 0, 0.5], ["Ga", "8l", 0, 0.2762, 0.1347], ["Ga", "8l", 0, 0.3665, 0.3379]], "relaxed_in": "r²SCAN", "starting_structure": "a calculated one from the Alexandria database"}, "ground_state": {"method": "r²SCAN", "program": "dft", "energy_above_hull_meV_per_atom": 57, "magnetic_order": "none"}, "notes_on_the_results": {"notes": ["The free electrons' plasma energy is 2.94 eV (3.4 along a, 2.7 along b and 2.7 along c). The plasmon is given for light polarised along a, where the crystal conducts best. That polarisation's ε₁ first rises through zero at 1.05 eV, but with an ε₂ of 23 that is too damped to count as a plasmon. The lowest zero that is sharp, or has little loss, is the plasmon at 13.62 eV.", "For light polarised along a, the ε₂ of the transitions between bands is already over 1 at 0.3 eV, the lowest energy that is looked at, so no onset is given. A clear window, in which it stays under 1 just above the plasmon, is looked for only where the plasmon lies under 5 eV.", "At 633 nm, by axis, ε is 4.4 + 29i along a, −7.5 + 22i along b and 5.1 + 43i along c. Depending on the polarisation, it reflects 58% along a, 62% along b and 64% along c, a contrast of 6 points.", "The absorption of a small sphere of it in water has no strong, clear peak between 0.5 and 5 eV, but rises to 60 μm² per μm³ by 5 eV. The sphere's plasmon needs ε₁ near −3.5 and a small ε₂.", "From 1.30 eV to 2.15 eV, ε₁ is negative for one polarisation and positive for another, and that is the widest of several such stretches. But to count as hyperbolic it has to be larger in size than ε₂ in both, and no such range is 0.05 eV wide. Within that stretch it comes nearest at 1.54 eV, where ε is 12 + 30i along a, −16 + 38i along b and 13 + 33i along c."]}, "run_times": {"this_property": ["r²SCAN single point with independent-particle optics (14 atoms, 288 k-points, 144-point k-mesh for the optics, 220 bands, k·p interpolation between the k-points): 79 s on 16 vCPUs (Intel Xeon)."]}}